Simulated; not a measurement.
{"subject": "A step of wet etching: the Ge–Ge bond of Ge(OH)₃–GeH₃, attacked in water by OH⁻, with 3 further water molecules", "context": "The cluster is a free molecule that stands for one site of germanium, with no lattice to hold it. The etchant is met in TMAH, KOH and ammonia baths. Clusters and etchants are crossed systematically, so this needn't be a workable etch, and one step's rate isn't a film's etch rate.", "cluster_smiles": "[OH][Ge:1]([OH])([OH])[GeH3:2]", "etchant_smiles": "[OH-:3]", "numbered_atoms": "1 is the centre, 2 leaves it, and 3 or an atom like it attacks. Protons on N, O, S and halogens are free to move, so the names are of the starting forms.", "total_charge": -1, "method": {"search": "A learned potential (OrbMol-v2), with a correction for the solvent that we fitted to DFT, searched at random for the complexes, intermediates and saddles, with protons passing directly or by way of the other molecules. It kept only paths on which the named etchant breaks the named bond, though a water may bind the centre too, and which leave the cluster's other bonds whole. So an attack by another of the molecules, on another bond or on a capping group may be faster. Most of that search ran on a quicker network that we taught to copy the potential, which then refined the lowest. All structures are closed shells, so no path by way of radicals, or of the solid's own electrons and holes, was searched.", "structures_and_vibrations": "B3LYP-D4 in PySCF, in a C-PCM continuum of water with SMD's radii (but at least 2 Å for metals), then converged the lowest candidates, followed each saddle downhill to both its ends by relaxations in short steps, and gave the vibrations, by differences of its forces. Its basis is def2-SVP on H to F, and def2-TZVP on heavier atoms without the main groups' f functions, with diffuse functions on N, chalcogens and halogens. Every structure, vibration and energy here is from DFT or beyond. ", "energies": "Final energies are single points by PySCF, in the def2-TZVPD basis with density fitting, in SMD's continuum of water at 25 °C, with SMD18's radii for Br and I and at least 2 Å for each metal. Elements past Kr have def2's scalar-relativistic core potentials, and there is no other relativity, no spin–orbit coupling and no counterpoise correction. The second continuum is C-PCM, with 1.2 times the van der Waals radii (1.32 Å for H, and at least 2.4 Å for metals) and no surface tensions. The values in a vacuum are on the same structures. There most ions with two or more negative charges don't bind their last electrons, which only the basis holds in. CCSD(T) is a composite estimate of its basis limit in a vacuum, with ωB97M-V's solvation energy added: Hartree–Fock in quadruple zeta, MP2's correlation extrapolated from triple and quadruple zeta (both by PySCF), and Psi4's DLPNO-CCSD(T) less its local MP2 in triple zeta, with its normal cut-offs, but for a tight one on pairs and looser ones on triples. The bases are jun-cc-pV(n+d)Z for H, B to F and Al to Cl, cc-pwCVnZ for the d block, and aug-cc-pwCVnZ less its highest diffuse shell for the heavier p block, with core potentials from Cu on. The d block's outer cores and the heavier p block's d shells are correlated, and other cores are frozen. On 14 small reactions of ours, the local approximation was 0.014 eV (0.6% of their mean size) from canonical CCSD(T) on average, and at most 0.04 eV (3%), and bound every complex a little too weakly.", "charges_and_bond_orders": "Charges, Wiberg's bond orders (both in intrinsic atomic orbitals) and frontier levels are ωB97M-V's in SMD. Atoms are numbered by their lines in that point's own structure, and angles are in degrees.", "free_energies": "A free energy adds to each method's energy the zero-point and thermal terms of a rigid rotor and harmonic oscillator, with Grimme's free-rotor entropy for soft modes, at 1 mol/L. Each state is the lowest arrangement that was found for it, with no symmetry number or entropy of conformers, so values are for one bond. Changes of conformer and of hydrogen bonds, the moves of protons away from an intermediate's centre or within the reactants' and products' complexes, and a metal's uptake of water are all taken to be fast.", "barriers_and_rates": "The barrier is the largest rise in free energy along the path, from the separate reactants, their complex, or any intermediate that is reached before that rise's top. B3LYP-D4, with estimated thermal terms, judges which minima off the path are so reached. But where such a minimum seemed deep enough to raise the barrier, and its way in lay within about 30 kJ/mol of that top, ωB97M-V at 25 °C settles it for all methods. Every method's barrier is along the path that is lowest by ωB97M-V, which needn't be its own lowest. Rates are Eyring's, with no tunnelling or recrossing. The continuum is that of pure water at 25 °C at every temperature, which is a rough stand-in for a hot or concentrated bath, and its own entropy is counted in the energy. Bringing molecules together costs a gas's entropy here, so a barrier from the separate reactants probably grows too fast with temperature, by roughly 15 kJ/mol in 100 K, and these rates give no reliable activation energy."}, "known_errors": "These calculations missed their check against measurements, in every method. On 31 measured rates of molecules in water, ωB97M-V's barriers are 13 kJ/mol (17%) off on average, which is over a hundredfold in rate. It orders 49 of 53 clearly different pairs of molecules' rates rightly, but its differences are about as far off as the measured ones are large. Against 19 etch rates of Si, Ge and their compounds, each taken as one site's barrier, it's 27 kJ/mol (30%) off, and orders only 16 of 21 clear pairs rightly, so it doesn't predict selectivities. Its 22 activation energies are 30 kJ/mol (51%) too low on average. No molecule tested an oxidation, fluoride's attack on Si, or any bond of Si or Ge but Si–O, and nothing tested HfO₂, ZrO₂, a low-k film or any III–V compound but AlN. For bonds of Ge, ωB97M-V rightly makes SiGe slower than Si in TMAH, but with a barrier 40 kJ/mol (46%) too high. That of Ge in H₂O₂ is 57 (83%) too high, which wrongly makes it slower than Si there, though it really etches far faster. Water's own path also runs in such a bath, so a barrier above water's doesn't mean that this etchant slows the step. In our own tests, three new searches in place of the one, with an earlier and less thorough way of following them up, moved 102 barriers by 4 kJ/mol (6%) on average, 13 of them by over 10, and by at most 26. Converging and vibrating the structures again in a triple-zeta basis on every atom moved 21 smaller cases' barriers by 1.2 kJ/mol (1.4%) on average, and by at most 4. The forces leave out the grid's response. Adding it, on a finer grid, moved 34 structures' free energies by 0.3 kJ/mol on average (0.4% of a typical barrier), and by at most 3.", "separate_reactants": {"about": "The zero of every level is the cluster alone at 1 mol/L, and the etchant together with its waters at 1 mol/L, each in the continuum.", "cluster": {"centre": "Ge2", "centre's_charge": 1.37, "centre's_neighbours": [{"atoms": "Ge2–Ge5", "group": "GeH₃, which leaves", "length_ang": 2.442, "bond_order": 0.9, "charge": 0.26}, {"atoms": "Ge2–O1", "group": "OH", "length_ang": 1.804, "bond_order": 0.75, "charge": -0.89, "hydrogen_bonds_accepted": 0, "angle_from_the_leaving_atom": 117}, {"atoms": "Ge2–O3", "group": "OH", "length_ang": 1.799, "bond_order": 0.76, "charge": -0.88, "hydrogen_bonds_accepted": 0, "angle_from_the_leaving_atom": 117}, {"atoms": "Ge2–O4", "group": "OH", "length_ang": 1.813, "bond_order": 0.73, "charge": -0.89, "hydrogen_bonds_accepted": 0, "angle_from_the_leaving_atom": 114}], "highest_filled_eV": -9.989, "lowest_empty_eV": 0.733}, "etchant_with_its_waters": {"molecules": "OH⁻ + 3 H₂O", "highest_filled_eV": -9.85}}, "mechanism": "associative: the centre takes a new group, and the bond breaks afterwards", "lowest_path_found": [{"point": "the reactants' complex", "molecules": "Ge₂H₅O₃⁻ + 4 H₂O", "free_energy_at_25_C_kJ_per_mol": {"ωB97M-V": 10.1, "PBE0-D3(BJ)": 6.6, "r²SCAN-D4": 2.2, "LC-ωPBE-D3(BJ)": 13.7, "ωB97M-V in C-PCM": 2.3}, "energy_without_thermal_terms_by_ωB97M-V_kJ_per_mol": -66.6, "centre": "Ge2", "centre's_charge": 1.32, "centre's_neighbours": [{"atoms": "Ge2–Ge5", "group": "GeH₃, which leaves", "length_ang": 2.441, "bond_order": 0.89, "charge": 0.21}, {"atoms": "Ge2–O1", "group": "OH", "length_ang": 1.823, "bond_order": 0.7, "charge": -0.93, "hydrogen_bonds_accepted": 0, "angle_from_the_leaving_atom": 111}, {"atoms": "Ge2–O3", "group": "OH", "length_ang": 1.829, "bond_order": 0.71, "charge": -0.91, "hydrogen_bonds_accepted": 0, "angle_from_the_leaving_atom": 106}, {"atoms": "Ge2–O4", "group": "O", "length_ang": 1.743, "bond_order": 0.96, "charge": -1.03, "hydrogen_bonds_accepted": 2, "angle_from_the_leaving_atom": 117}]}, {"point": "saddle 1", "what": "Between the two ends of its descents, Ge2–O8 forms.", "unstable_mode_per_cm": "93i", "that_mode_mostly_changes": ["Ge2–O8"], "free_energy_at_25_C_kJ_per_mol": {"ωB97M-V": 33.3, "PBE0-D3(BJ)": 36.8, "r²SCAN-D4": 27.8, "LC-ωPBE-D3(BJ)": 40.5, "ωB97M-V in C-PCM": 18.8}, "energy_without_thermal_terms_by_ωB97M-V_kJ_per_mol": -44.6, "centre": "Ge2", "centre's_charge": 1.33, "centre's_neighbours": [{"atoms": "Ge2–Ge5", "group": "GeH₃, which leaves", "length_ang": 2.43, "bond_order": 0.9, "charge": 0.25}, {"atoms": "Ge2–O1", "group": "OH", "length_ang": 1.814, "bond_order": 0.73, "charge": -0.9, "hydrogen_bonds_accepted": 0, "angle_from_the_leaving_atom": 120}, {"atoms": "Ge2–O3", "group": "OH", "length_ang": 1.81, "bond_order": 0.73, "charge": -0.86, "hydrogen_bonds_accepted": 1, "angle_from_the_leaving_atom": 118}, {"atoms": "Ge2–O4", "group": "OH", "length_ang": 1.839, "bond_order": 0.68, "charge": -0.92, "hydrogen_bonds_accepted": 0, "angle_from_the_leaving_atom": 109}, {"atoms": "Ge2–O8", "group": "OH", "length_ang": 2.559, "bond_order": 0.17, "charge": -0.92, "hydrogen_bonds_accepted": 2, "angle_from_the_leaving_atom": 80}]}, {"point": "intermediate 1", "what": "an adduct", "molecules": "Ge₂H₇O₄⁻ + 3 H₂O", "free_energy_at_25_C_kJ_per_mol": {"ωB97M-V": 9.2, "PBE0-D3(BJ)": 16.7, "r²SCAN-D4": 8.3, "LC-ωPBE-D3(BJ)": 16.6, "ωB97M-V in C-PCM": 1.7}, "energy_without_thermal_terms_by_ωB97M-V_kJ_per_mol": -66.6, "centre": "Ge2", "centre's_charge": 1.35, "centre's_neighbours": [{"atoms": "Ge2–Ge5", "group": "GeH₃, which leaves", "length_ang": 2.445, "bond_order": 0.88, "charge": 0.19}, {"atoms": "Ge2–O1", "group": "OH", "length_ang": 1.925, "bond_order": 0.55, "charge": -0.96, "hydrogen_bonds_accepted": 0, "angle_from_the_leaving_atom": 95}, {"atoms": "Ge2–O3", "group": "OH", "length_ang": 1.837, "bond_order": 0.69, "charge": -0.9, "hydrogen_bonds_accepted": 0, "angle_from_the_leaving_atom": 122}, {"atoms": "Ge2–O4", "group": "OH", "length_ang": 1.845, "bond_order": 0.67, "charge": -0.86, "hydrogen_bonds_accepted": 1, "angle_from_the_leaving_atom": 123}, {"atoms": "Ge2–O9", "group": "OH", "length_ang": 1.986, "bond_order": 0.48, "charge": -0.84, "hydrogen_bonds_accepted": 2, "angle_from_the_leaving_atom": 91}]}, {"point": "saddle 2", "what": "Between the two ends of its descents, Ge2–Ge5 breaks.", "unstable_mode_per_cm": "66i", "that_mode_mostly_changes": ["Ge2–Ge5"], "free_energy_at_25_C_kJ_per_mol": {"ωB97M-V": 63.3, "PBE0-D3(BJ)": 65.9, "r²SCAN-D4": 61.3, "LC-ωPBE-D3(BJ)": 83.4, "ωB97M-V in C-PCM": 39.7}, "energy_without_thermal_terms_by_ωB97M-V_kJ_per_mol": -8.7, "centre": "Ge2", "centre's_charge": 1.71, "centre's_neighbours": [{"atoms": "Ge2–Ge5", "group": "GeH₃, which leaves", "length_ang": 3.388, "bond_order": 0.17, "charge": -0.38}, {"atoms": "Ge2–O1", "group": "OH", "length_ang": 1.785, "bond_order": 0.77, "charge": -0.86, "hydrogen_bonds_accepted": 0, "angle_from_the_leaving_atom": 78}, {"atoms": "Ge2–O3", "group": "OH", "length_ang": 1.8, "bond_order": 0.71, "charge": -0.84, "hydrogen_bonds_accepted": 1, "angle_from_the_leaving_atom": 78}, {"atoms": "Ge2–O4", "group": "OH", "length_ang": 1.773, "bond_order": 0.79, "charge": -0.91, "hydrogen_bonds_accepted": 0, "angle_from_the_leaving_atom": 178}, {"atoms": "Ge2–O9", "group": "OH", "length_ang": 1.799, "bond_order": 0.71, "charge": -0.84, "hydrogen_bonds_accepted": 1, "angle_from_the_leaving_atom": 78}], "other_imaginary_modes_counted_as_real_per_cm": ["25i"]}, {"point": "intermediate 2", "what": "an intermediate with the bond broken and a new group on the centre", "molecules": "GeH₄O₄ + GeH₃⁻ + 3 H₂O", "free_energy_at_25_C_kJ_per_mol": {"ωB97M-V": 56.2, "PBE0-D3(BJ)": 58.3, "r²SCAN-D4": 52.0, "LC-ωPBE-D3(BJ)": 75.9, "ωB97M-V in C-PCM": 37.9}, "energy_without_thermal_terms_by_ωB97M-V_kJ_per_mol": -15.6, "centre": "Ge2", "centre's_charge": 1.77, "centre's_neighbours": [{"atoms": "Ge2–Ge5", "group": "GeH₃, which leaves", "length_ang": 4.241, "bond_order": 0, "charge": -0.38}, {"atoms": "Ge2–O1", "group": "OH", "length_ang": 1.786, "bond_order": 0.75, "charge": -0.86, "hydrogen_bonds_accepted": 1, "angle_from_the_leaving_atom": 48}, {"atoms": "Ge2–O3", "group": "OH", "length_ang": 1.768, "bond_order": 0.79, "charge": -0.9, "hydrogen_bonds_accepted": 0, "angle_from_the_leaving_atom": 74}, {"atoms": "Ge2–O4", "group": "OH", "length_ang": 1.779, "bond_order": 0.77, "charge": -0.88, "hydrogen_bonds_accepted": 0, "angle_from_the_leaving_atom": 96}, {"atoms": "Ge2–O9", "group": "OH", "length_ang": 1.77, "bond_order": 0.79, "charge": -0.9, "hydrogen_bonds_accepted": 0, "angle_from_the_leaving_atom": 153}], "imaginary_modes_counted_as_real_per_cm": ["71i"]}, {"point": "saddle 3", "what": "Between the two ends of its descents, H16 moves from O6 to Ge5.", "unstable_mode_per_cm": "1382i", "that_mode_mostly_changes": ["O6–H16", "Ge5–H16"], "free_energy_at_25_C_kJ_per_mol": {"ωB97M-V": 77.4, "PBE0-D3(BJ)": 74.0, "r²SCAN-D4": 60.7, "LC-ωPBE-D3(BJ)": 88.3, "ωB97M-V in C-PCM": 59.7}, "energy_without_thermal_terms_by_ωB97M-V_kJ_per_mol": 14.1, "centre": "Ge2", "centre's_charge": 1.73, "centre's_neighbours": [{"atoms": "Ge2–Ge5", "group": "GeH₄, which leaves", "length_ang": 4.165, "bond_order": 0, "charge": -0.08}, {"atoms": "Ge2–O1", "group": "OH", "length_ang": 1.788, "bond_order": 0.74, "charge": -0.92, "hydrogen_bonds_accepted": 0, "angle_from_the_leaving_atom": 72}, {"atoms": "Ge2–O3", "group": "OH", "length_ang": 1.789, "bond_order": 0.75, "charge": -0.89, "hydrogen_bonds_accepted": 0, "angle_from_the_leaving_atom": 123}, {"atoms": "Ge2–O4", "group": "OH", "length_ang": 1.793, "bond_order": 0.74, "charge": -0.91, "hydrogen_bonds_accepted": 0, "angle_from_the_leaving_atom": 129}, {"atoms": "Ge2–O6", "group": "O", "length_ang": 1.745, "bond_order": 0.89, "charge": -0.95, "hydrogen_bonds_accepted": 2, "angle_from_the_leaving_atom": 42}], "other_changing_bonds": [{"atoms": "Ge5–H16", "length_ang": 1.806, "bond_order": 0.59}, {"atoms": "O6–H16", "length_ang": 1.287, "bond_order": 0.34}]}, {"point": "the products' complex", "molecules": "GeH₃O₄⁻ + GeH₄ + 3 H₂O", "free_energy_at_25_C_kJ_per_mol": {"PBE0-D3(BJ)": 7.6, "r²SCAN-D4": -4.0, "LC-ωPBE-D3(BJ)": 0.4, "ωB97M-V in C-PCM": -5.0}, "energy_without_thermal_terms_by_ωB97M-V_kJ_per_mol": -64.7, "centre": "Ge2", "centre's_charge": 1.71, "centre's_neighbours": [{"atoms": "Ge2–Ge5", "group": "GeH₄, which leaves", "length_ang": 4.238, "bond_order": 0, "charge": 0.39}, {"atoms": "Ge2–O1", "group": "O", "length_ang": 1.719, "bond_order": 1.0, "charge": -1.03, "hydrogen_bonds_accepted": 2}, {"atoms": "Ge2–O3", "group": "OH", "length_ang": 1.807, "bond_order": 0.7, "charge": -0.9, "hydrogen_bonds_accepted": 0}, {"atoms": "Ge2–O4", "group": "OH", "length_ang": 1.786, "bond_order": 0.75, "charge": -0.92, "hydrogen_bonds_accepted": 0}, {"atoms": "Ge2–O6", "group": "OH", "length_ang": 1.803, "bond_order": 0.71, "charge": -0.9, "hydrogen_bonds_accepted": 0}]}], "barrier": {"at_25_C_kJ_per_mol": {"ωB97M-V": 77.4, "PBE0-D3(BJ)": 74.0, "r²SCAN-D4": 61.3, "LC-ωPBE-D3(BJ)": 88.3, "ωB97M-V in C-PCM": 59.7}, "range_over_the_methods_kJ_per_mol": 28.6, "that_range_as_percent_of_ωB97M-V's_barrier": 37, "by_ωB97M-V_it_runs": "from the separate reactants to saddle 3", "its_parts_by_ωB97M-V_kJ_per_mol": {"energy_in_a_vacuum": -94.5, "the_continuum": 108.5, "zero_point_energy": 3.0, "thermal_enthalpy": -5.1, "minus_T_times_entropy": 65.5}, "the_same_rise_by_the_structures'_B3LYP-D4_kJ_per_mol": 87.7}, "rates": [{"celsius": 25, "barrier_by_ωB97M-V_kJ_per_mol": 77.4, "log10_of_the_rate_per_second_with_1_mol_per_L_of_etchant": {"ωB97M-V": -0.8, "PBE0-D3(BJ)": -0.2, "r²SCAN-D4": 2.1, "LC-ωPBE-D3(BJ)": -2.7, "ωB97M-V in C-PCM": 2.3}, "log10_of_the_dilute_rate_constant_from_the_separate_reactants_by_ωB97M-V_L_per_mol_s": -0.8}, {"celsius": 80, "barrier_by_ωB97M-V_kJ_per_mol": 89.0, "log10_of_the_rate_per_second_with_1_mol_per_L_of_etchant": {"ωB97M-V": -0.3, "PBE0-D3(BJ)": 0.2, "r²SCAN-D4": 2.2, "LC-ωPBE-D3(BJ)": -1.9, "ωB97M-V in C-PCM": 2.3}}], "net_reaction": {"about": "That bond's reaction with the neutral reagent, between separate molecules in the continuum with no explicit water, each at 1 mol/L but for water, which is pure. Against eight measured equilibria, ωB97M-V's net reactions are 28 kJ/mol (109%) too favourable for the four in which HF replaces a borate's OH, and 6 (47%) off on average for the rest.", "smiles": "O + [OH][Ge]([OH])([OH])[GeH3] >> [GeH4] + [OH][Ge]([OH])([OH])[OH]", "free_energy_at_25_C_kJ_per_mol": {"ωB97M-V": -9.5, "PBE0-D3(BJ)": 0.4, "r²SCAN-D4": -10.1, "LC-ωPBE-D3(BJ)": -8.6, "CCSD(T)": -6.6, "ωB97M-V in C-PCM": -18.8}, "energy_without_thermal_terms_by_ωB97M-V_kJ_per_mol": 5.3}, "other_saddles_or_held_points": {"about": "These are the structures' own B3LYP-D4 energies, with no thermal terms, above the reactants' complex. None is on the paths above.", "list": [{"between": ["intermediate 2", "an intermediate with the bond broken and a new group on the centre"], "is_a_saddle": true, "energy_kJ_per_mol": 103.8, "changing_bonds_ang": ["Ge–O 2.42"]}, {"between": ["the products' complex", "an intermediate with the bond broken and a new group on the centre"], "is_a_saddle": true, "energy_kJ_per_mol": 114.0, "changing_bonds_ang": ["Ge–H 1.85", "O–H 1.25"]}]}, "starts_in_the_search": 8795, "series": ["Ge–GeH₃, with OH or GeH₃ on the centre, in which what changes is the number of GeH₃ groups on the centre", "Ge–GeH₃, with H or OH on the centre, in which what changes is the number of OH groups on the centre", "Ge–GeH₃, with OH or F on the centre, in which what changes is the number of F groups on the centre", "M(OH)₃–M′H₃, in which what changes is the elements M and M′", "Ge(OH)₃–GeH₃ with each etchant"], "structures_ang": {"the separate cluster": ["O -0.567 -2.142 0.263", "Ge 0.351 -0.594 0.139", "O 1.337 -0.820 1.627", "O 1.568 -0.811 -1.187", "Ge -0.968 1.454 -0.036", "H -1.269 -2.207 -0.403", "H 1.903 -0.053 1.808", "H 1.298 -0.361 -2.004", "H -2.002 1.441 1.099", "H -1.651 1.455 -1.410", "H -0.002 2.638 0.104"], "the reactants' complex": ["O -1.941 0.384 1.143", "Ge -1.280 0.837 -0.495", "O -2.517 2.069 -1.040", "O 0.291 1.573 -0.328", "Ge -1.457 -1.015 -2.075", "O 0.203 -0.705 2.592", "O 1.263 1.798 2.081", "O 2.172 -0.093 -0.994", "O 1.303 -2.190 0.501", "H -1.241 -0.052 1.686", "H -2.423 2.899 -0.544", "H 2.093 -0.261 -1.944", "H -2.869 -1.063 -2.689", "H -1.189 -2.346 -1.346", "H -0.421 -0.845 -3.202", "H 0.603 -1.268 1.888", "H 2.225 1.826 1.973", "H 0.889 1.745 1.136", "H 1.436 0.578 -0.778", "H 0.673 0.160 2.506", "H 1.633 -1.460 -0.088", "H 0.554 -2.571 0.017"], "saddle 1": ["O 1.556 1.121 -1.042", "Ge 1.100 0.766 0.677", "O -0.614 1.243 1.011", "O 1.803 2.291 1.427", "Ge 2.002 -1.182 1.815", "O -1.893 2.182 -1.325", "O -2.003 -1.176 0.944", "O -0.031 -1.084 -0.684", "O -1.397 -0.203 -2.703", "H 1.165 0.381 -1.543", "H -1.198 0.450 1.068", "H 2.772 2.276 1.417", "H 0.839 -1.958 2.451", "H 2.993 -0.738 2.910", "H 2.727 -2.066 0.787", "H -1.436 1.958 -0.485", "H -2.813 -1.105 0.419", "H -1.245 -1.267 0.261", "H 0.492 -1.888 -0.812", "H -0.859 -0.615 -1.940", "H -1.772 1.369 -1.867", "H -2.188 -0.755 -2.785"], "intermediate 1": ["O -1.337 -2.472 1.149", "Ge -0.086 -1.188 0.446", "O 0.975 -2.561 -0.157", "O 0.207 -0.666 2.191", "Ge -1.695 -0.077 -1.021", "O 0.585 2.681 -0.002", "O 1.899 -0.005 -2.689", "O -0.514 2.008 2.512", "O 1.331 0.112 -0.050", "H -1.706 -3.011 0.434", "H 1.733 -2.185 -0.632", "H -0.340 -1.219 2.772", "H -1.034 0.851 -2.060", "H -2.669 0.764 -0.169", "H -2.524 -1.141 -1.772", "H -0.087 2.773 -0.694", "H 1.706 0.033 -1.714", "H 1.037 0.139 -3.105", "H -0.199 2.367 1.654", "H -0.276 1.054 2.454", "H 0.874 1.725 -0.057", "H 2.119 0.016 0.509"], "saddle 2": ["O 0.320 -1.946 -2.155", "Ge -0.104 -0.752 -0.898", "O 0.541 0.913 -1.127", "O -1.833 -0.573 -1.246", "Ge 3.212 -1.175 -0.346", "O -0.902 3.022 -0.090", "O -1.777 -0.149 2.617", "O -2.937 1.220 0.493", "O -0.074 -1.338 0.803", "H 1.268 -2.155 -2.075", "H 1.494 0.910 -0.921", "H -2.276 0.074 -0.635", "H 4.207 0.047 -0.576", "H 3.858 -1.665 1.024", "H 3.992 -2.203 -1.280", "H -1.106 3.628 -0.818", "H -1.149 -0.623 2.022", "H -2.344 -0.843 2.987", "H -2.294 1.948 0.327", "H -0.343 2.315 -0.492", "H -2.610 0.787 1.316", "H 0.859 -1.441 1.072"], "intermediate 2": ["O -0.960 -0.718 -0.626", "Ge -1.365 1.021 -0.631", "O 0.074 2.039 -0.496", "O -2.103 1.565 -2.155", "Ge 1.765 -1.189 -2.448", "O 0.276 -1.133 1.800", "O 2.097 0.687 0.730", "O -1.579 0.455 3.050", "O -2.557 1.293 0.649", "H -0.195 -0.915 -1.257", "H 0.822 1.570 -0.034", "H -2.956 1.134 -2.325", "H 2.526 -2.523 -2.897", "H 2.185 -0.350 -3.742", "H 2.995 -0.654 -1.558", "H 0.482 -2.050 2.037", "H -0.190 -1.169 0.929", "H 2.478 0.213 -0.035", "H -0.907 -0.193 2.727", "H -2.223 -0.075 3.545", "H 1.569 0.000 1.197", "H -2.233 0.990 1.539"], "saddle 3": ["O -0.762 -0.775 -2.058", "Ge 0.059 0.792 -1.798", "O 0.699 1.285 -3.394", "O -1.160 2.031 -1.358", "Ge 1.894 -2.070 0.608", "O 1.377 0.701 -0.659", "O -1.827 -1.409 0.402", "O 0.788 1.649 1.784", "O -1.820 1.229 1.230", "H -1.177 -1.075 -1.209", "H -0.003 1.396 -4.055", "H -1.517 1.846 -0.458", "H 0.638 -2.689 1.337", "H 2.313 -3.291 -0.291", "H 2.957 -2.187 1.763", "H 1.608 -0.470 -0.180", "H -1.070 -1.828 0.847", "H -1.866 -0.497 0.777", "H 1.050 1.327 0.875", "H 1.170 1.000 2.395", "H -2.442 1.627 1.858", "H -0.908 1.409 1.583"], "the products' complex": ["O -0.292 0.550 -1.359", "Ge 1.381 0.159 -1.281", "O 2.337 1.285 -0.241", "O 1.796 -1.499 -0.761", "Ge -0.373 0.456 2.565", "O 2.268 0.254 -2.848", "O -2.146 -1.076 -0.547", "O -0.370 -3.077 -0.154", "O -1.050 2.916 -0.444", "H -1.423 -0.430 -0.851", "H 1.844 1.517 0.563", "H 1.003 -2.056 -0.555", "H 0.379 1.731 2.138", "H -0.306 0.325 4.098", "H 0.280 -0.769 1.910", "H 2.152 1.118 -3.273", "H -1.843 0.565 2.126", "H -2.437 -0.737 0.313", "H -1.095 -2.408 -0.283", "H -0.517 -3.745 -0.841", "H -0.853 2.896 0.504", "H -0.738 2.022 -0.780"]}, "run_times": ["search by a learned potential (OrbMol-v2) plus a model of solvation, 3 runs (11 to 22 atoms): 94 to 1,211 s each on 16 vCPUs (AMD EPYC).", "convergence of saddles, with the descents to their ends, by B3LYP-D4 in C-PCM water, in PySCF, 5 runs (22 atoms): 438 to 703 s each on 8 vCPUs (AMD EPYC).", "relaxation of the lowest candidates by B3LYP-D4 in C-PCM water, in PySCF, 5 runs (22 atoms): 115 to 480 s each on 8 vCPUs (AMD EPYC, Intel Xeon).", "vibrations by B3LYP-D4 in C-PCM water, in PySCF, 7 runs (22 atoms): 415 to 747 s each on 16 vCPUs (AMD EPYC, Intel Xeon).", "relaxation of the lowest candidates by B3LYP-D4 in C-PCM water, in PySCF, 5 runs (3 to 11 atoms): 17 to 139 s each on 4 vCPUs (AMD EPYC, Intel Xeon).", "vibrations by B3LYP-D4 in C-PCM water, in PySCF, 5 runs (3 to 11 atoms): 7 to 210 s each on 4 vCPUs (AMD EPYC).", "search by a learned potential (OrbMol-v2) plus a model of solvation, 3 runs (3 to 9 atoms): 10 to 198 s each on 4 vCPUs (AMD EPYC, Intel Xeon).", "def2-TZVPD single points in PySCF, in four functionals in SMD water, and in ωB97M-V also in C-PCM and a vacuum, 12 runs (3 to 22 atoms): 18 to 763 s each on 4 vCPUs (AMD EPYC, Intel Xeon)."]}